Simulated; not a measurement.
{"formula": "BaMg2V2O8", "space_group": "R-3", "property": "dielectric response", "method": {"name": "r²SCAN perturbation theory, at 0 K", "program": "dft", "known_error": "In our tests against measurements, in r²SCAN, electronic permittivities under 5, in transition metals' compounds, were typically 10% off (4 crystals), and static ones under 20 were 4% off (85, mostly measured at room temperature)."}, "notes": ["The indices and the reflectance, at normal incidence, hold well below the gap and above the vibrations, and the polarisability is by Clausius and Mossotti's relation. A single permittivity is a mean over directions, and the single index and the reflectance follow from the mean electronic permittivity. The principal indices are listed lowest first, and the birefringence is their spread.", "Tensors have x along a and y in the plane of a and b, and a Born tensor is that of the atom at its site's listed position, with a row for each direction of the field. An element's sites are numbered in the structure's order.", "The listed frequencies are harmonic, at Γ and transverse, with each degenerate set given once. Stability away from Γ wasn't calculated.", "The remaining notes are on the crystal's structure and ground state.", "In our tests on thirteen oxides of pentavalent V, the gap in r²SCAN was from 13% narrower than the measured one to 30% wider, and more often wider."], "caution": "The crystal's structure or ground state is in some doubt; see the notes after the results.", "values": {"static_permittivity": 10.4, "electronic_permittivity": 3.52, "ionic_permittivity": 6.84, "refractive_index": 1.88, "principal_refractive_indices": [1.873, 1.879, 1.879], "birefringence": 0.007, "reflectance_below_the_gap": 0.093, "electronic_polarisability_Å3_per_formula_unit": 18.2, "static_permittivity_tensor": [[10.4, 0, 0], [0, 10.4, 0], [0, 0, 10.4]], "electronic_permittivity_tensor": [[3.53, 0, 0], [0, 3.53, 0], [0, 0, 3.51]], "born_charges_e": [{"site": "Ba", "mean": 2.69, "tensor": [[2.79, 0.14, 0], [-0.14, 2.79, 0], [0, 0, 2.5]]}, {"site": "Mg", "mean": 2.46, "tensor": [[2.45, -0.02, 0], [0.02, 2.45, 0], [0, 0, 2.49]]}, {"site": "V", "mean": 3.48, "tensor": [[3.45, -0.06, 0], [0.06, 3.45, 0], [0, 0, 3.53]]}, {"site": "O1", "mean": -1.57, "tensor": [[-1.02, -0.01, 0], [0.01, -1.02, 0], [0, 0, -2.66]]}, {"site": "O2", "mean": -1.91, "tensor": [[-3.03, -0.13, -0.76], [-0.15, -1.15, 0.04], [-0.64, 0.07, -1.54]]}], "infrared_active_frequencies_cm-1": [88, 98, 181, 278, 307, 387, 401, 432, 436, 756, 807, 907], "permittivity_that_each_adds": [2.05, 1.47, 0.25, 0.05, 1.17, 0.0, 0.03, 0.3, 0.49, 0.78, 0.16, 0.09], "other_optical_frequencies_cm-1": [165, 213, 219, 228, 357, 375, 383, 422, 442, 786, 852, 951], "highest_polar_longitudinal_frequency_cm-1": 966}, "structure": {"cell": {"a": 5.075, "c": 22.386}, "sites": [["Ba", "3a", 0, 0, 0], ["Mg", "6c", 0, 0, 0.1715], ["V", "6c", 0, 0, 0.4242], ["O", "6c", 0, 0, 0.3501], ["O", "18f", -0.0002, 0.3483, 0.7806]], "relaxed_in": "r²SCAN", "starting_structure": "a calculated one from the Open Quantum Materials Database"}, "ground_state": {"method": "r²SCAN", "program": "dft", "energy_above_hull_meV_per_atom": 6, "magnetic_order": "none"}, "notes_on_the_results": {"notes": ["Of the 6.84 that the ions add to the mean permittivity, 2.05 comes from the vibration at 88 cm⁻¹ (kinetic energy 67% Ba and 16% O), 1.47 from that at 98 cm⁻¹ (65% Ba and 22% O) and 1.17 from that at 307 cm⁻¹ (62% Mg and 30% O). The polar vibrations' mean frequency, weighted by what each adds and taken over inverse squares, is 124 cm⁻¹.", "The lowest optical vibration's kinetic energy is 67% Ba and 16% O, and the highest one's 70% O and 30% V.", "The structure's symmetry forbids piezoelectricity.", "The remaining notes are on the crystal's structure and ground state.", "The crystal lies 6 meV per atom above another structure of this formula, a measured one (COD 2002354) in space group I4_1/acd."]}, "run_times": {"this_property": ["r²SCAN DFPT Γ-point phonons, permittivity and Born charges with their ground state (13 atoms, 64 k-points, further k-points of its own for the field's response): 23 s on 16 vCPUs (Intel Xeon)."]}}